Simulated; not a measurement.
{"formula": "Na2CrH5", "space_group": "Pnma", "property": "effective masses", "method": {"name": "r²SCAN without spin–orbit coupling or phonons, as the bare bands' conductivity masses, averaged over each edge's carriers at 300 K", "program": "The DFT code and BoltzTraP2 26.3.1", "known_error": "We have no test on magnets or on bands as narrow as its holes', whose masses depend strongly on the functional, and whose real carriers often hop as small polarons."}, "notes": ["A carrier's mass is the harmonic mean over directions.", "The distance to the next band is the least at one k-point, among the states within 0.1 eV of the edge.", "The moments are held in their order, which a real crystal may have lost at 300 K. Another order, even of nearly the same energy, can halve or double a heavy mass.", "Values are capped at 50 mₑ. A heavier mass is only rough, and the interpolation's noise can make it far too light.", "Coordinates of k are in the reciprocal axes of the conventional cell.", "The remaining notes are on the crystal's structure and ground state.", "r²SCAN can choose the wrong magnetic order, or give one to a crystal that really has none."], "caution": "Some of these results are doubtful; see the notes after them.", "values": {"electron_mass_mₑ": 2.6, "electron_masses_by_direction_mₑ": {"along b": 2.0, "along a": 2.4, "along c": 4.2}, "electron_density_of_states_mass_mₑ": 3.0, "effective_density_of_conduction_states_at_300_K_per_cm3": 1.3e+20, "conduction_bottom_at": "zone-boundary point k = (0, 0.5, 0)", "distance_to_the_next_conduction_band_of_its_spin_eV": 0.0, "hole_mass_mₑ": "over 50", "hole_masses_by_direction_mₑ": {"along b": 47, "along a": "over 50", "along c": "over 50"}, "hole_density_of_states_mass_mₑ": 31, "effective_density_of_valence_states_at_300_K_per_cm3": 4.4e+21, "valence_top_at": "Γ", "distance_to_the_next_valence_band_of_its_spin_eV": 0.0}, "structure": {"cell": {"a": 6.665, "b": 5.01, "c": 10.171}, "sites": [["Na", "4c", 0.01, 0.25, 0.2251], ["Na", "4c", 0.3516, 0.25, 0.9182], ["Cr", "4c", 0.3367, 0.25, 0.5559], ["H", "4a", 0, 0, 0], ["H", "4c", 0.2185, 0.25, 0.4028], ["H", "4c", 0.455, 0.25, 0.7029], ["H", "8d", 0.1795, 0.0108, 0.6096]], "relaxed_in": "r²SCAN", "starting_structure": "a calculated one from the Alexandria database"}, "ground_state": {"method": "r²SCAN", "program": "dft", "energy_above_hull_meV_per_atom": 6, "magnetic_order": "antiferromagnetic"}, "notes_on_the_results": {"notes": ["Holes, whose edge lies at Γ: 46.6 mₑ along b, 73 along a and 520 along c, with a harmonic mean of 81. Their density-of-states mass, with all bands and valleys, is 31.3 mₑ. At the edge's own wavevector, the next band of its spin lies 0.02 eV lower. Among the states within 0.1 eV of the edge, that vertical distance falls to zero.", "HSE06 puts the valence top near k = (0.33, 0.17, 0.5), so the holes' masses may differ from these.", "The remaining notes are on the crystal's structure and ground state.", "Without a U, the gap in r²SCAN of a compound with moments on an open d shell can be several times too narrow."]}, "run_times": {"this_property": ["r²SCAN single point with band energies, 5 runs (32 atoms, 108 k-points, spin-polarised): from 42 s (bands at 36 k-points) to 2.6 min (bands at 320 k-points) on 16 vCPUs (Intel Xeon), summing to 8.2 min.", "BoltzTraP2, band interpolation and Boltzmann transport (32 atoms, 22 bands, 450 irreducible k-points): 9 s on 4 vCPUs (AMD EPYC).", "Together these used 2.2 vCPU-hours."]}}